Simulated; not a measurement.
{"formula": "Mg4Pt5Cu", "space_group": "P4/mmm", "property": "plasma frequency and Fermi velocity", "method": {"name": "r²SCAN", "program": "The DFT code and BoltzTraP2 26.3.1", "known_error": "In our tests on 28 metals, its plasma frequencies missed the measured ones by 13% in the median and were mostly too high, most of all in the magnets Fe and FeSn, at 1.7 and 2.6 times the measured."}, "notes": ["BoltzTraP2 interpolated the bands from 156 irreducible k-points. The sums over the Fermi surface are at 300 K, without spin–orbit coupling. The plasma frequency is Drude's, unscreened. All electrons are taken to have one mean free path λ, which isn't calculated. Correlations that make electrons heavier are left out."], "structure": {"cell": {"a": 2.953, "c": 17.234}, "sites": [["Mg", "2g", 0, 0, 0.1027], ["Mg", "2g", 0, 0, 0.3079], ["Pt", "1c", 0.5, 0.5, 0], ["Pt", "2h", 0.5, 0.5, 0.2047], ["Pt", "2h", 0.5, 0.5, 0.4086], ["Cu", "1b", 0, 0, 0.5]], "relaxed_in": "r²SCAN", "starting_structure": "a calculated one from the Alexandria database"}, "values": {"plasma_frequency_eV": 6.8, "rms_fermi_velocity_1e5_m_per_s": 10.1, "resistivity_times_mean_free_path_1e-16_ohm_m2": 11.5, "lowest_plasma_frequency_eV": 6.65, "highest_plasma_frequency_eV": 6.87, "resistivity_times_mean_free_path_along_best_axis_1e-16_ohm_m2": 10.8, "resistivity_times_mean_free_path_along_worst_axis_1e-16_ohm_m2": 13.3}, "ground_state": {"method": "r²SCAN", "program": "dft", "energy_above_hull_meV_per_atom": 20, "magnetic_order": "none"}, "notes_on_the_results": {"notes": ["The plasma frequency is 6.87 eV in the ab plane and 6.65 along c, with a root mean square of 6.80. On their own k-mesh, these sums have 0.26 states per eV and atom at the Fermi level.", "The resistivity times λ is 10.8 × 10⁻¹⁶ Ω m² in the ab plane and 13.3 along c, with a harmonic mean of 11.5."]}, "run_times": {"this_property": ["r²SCAN single point with band energies (10 atoms, 507 k-points, bands at 63 k-points): 22 s on 4 vCPUs (Intel Xeon).", "r²SCAN single point with band energies, 2 runs (10 atoms, 507 k-points): 10 s (bands at 156 k-points) and 15 s (bands at 320 k-points) on 16 vCPUs (AMD EPYC).", "BoltzTraP2, band interpolation and Boltzmann transport, 2 runs (10 atoms, 12 bands): 22 s (156 irreducible k-points) and 26 s (63 irreducible k-points) on 4 vCPUs (Intel Xeon).", "Together these used 11 vCPU-minutes."]}}